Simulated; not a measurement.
{"formula": "SrCaZn2", "space_group": "Pmc2_1", "property": "relaxed structure and formation energy", "method": {"name": "r²SCAN", "program": "dft", "known_error": "On alloys and other crystals with few anions or none in our tests, it missed measured formation enthalpies by 0.05 eV per atom and volumes by 1.5% on average. Its competing phases and elements may have used any of our builds. Put on one zero, their energies agreed within 0.13 meV per atom in nine of ten, but about one magnetic run in fifty ended in another state."}, "notes": ["A learned potential took the relaxation's first steps, and DFT finished it. No distortion of lower symmetry was looked for, except any that an order of spins or orbitals brings, so the crystal may be unstable against one.", "The hull is built from a list of measured and predicted phases of these elements, in the same method. Most of those were relaxed by a learned potential and then loosely by DFT, which in a few left the potential's cell as it was.", "The states at the Fermi level are averaged over about 0.1 eV.", "A label such as Zn1 counts that element's sites, in the structure's order.", "The formation energy is relative to fcc Sr (ferromagnetic in r²SCAN, unlike the real metal; the moments lower that metal by about 8 meV per Sr atom), fcc Ca and hcp Zn.", "The relaxed crystal is itself among the listed phases, one from the Materials Project."], "caution": "Some of these results are doubtful; see the notes after them.", "values": {"formation_energy_eV_per_atom": -0.218, "energy_above_hull_meV_per_atom": 20, "cohesive_energy_eV_per_atom": 1.92, "band_gap_eV": 0.0, "states_at_fermi_level_per_eV_per_atom": 0.71, "unenhanced_sommerfeld_coefficient_mJ_per_K2_per_mol_of_atoms": 1.67, "density_g_per_cm3": 3.7, "volume_Å3_per_atom": 28.99, "magnetic_order": "none", "dimensions_of_bonding": 3, "is_polar": true, "nearest_neighbours_Å": {"Zn–Zn": 2.55, "Ca–Zn": 3.15, "Sr–Zn": 3.29}, "neighbours": {"Sr": "7 Zn at 3.29 to 3.39 Å and 6 Ca (2 at 3.97, 2 at 3.98 and 2 at 4.02 Å)", "Ca": "7 Zn at 3.15 to 3.54 Å and 6 Sr (2 at 3.97, 2 at 3.98 and 2 at 4.02 Å)", "Zn1": "2 Zn at 2.55 Å (121° apart), 3 Sr (1 at 3.29, 1 at 3.30 and 1 at 3.35 Å) and 4 Ca (2 at 3.31 and 2 at 3.32 Å)", "Zn2": "2 Zn at 2.55 Å (121° apart), 3 Ca (1 at 3.15, 1 at 3.17 and 1 at 3.54 Å) and 4 Sr (2 at 3.37 and 2 at 3.39 Å)"}, "lowest_mixture_of_other_formulas": [{"formula": "CaZn2", "space_group": "Imma", "share_of_atoms": 0.75, "formation_energy_eV_per_atom": -0.318, "structure_is_from": "the Materials Project"}, {"formula": "Sr", "share_of_atoms": 0.25}], "energy_above_that_mixture_meV_per_atom": 20}, "structure": {"cell": {"a": 4.431, "b": 6.145, "c": 8.518}, "sites": [["Sr", "2a", 0, 0.137, 0], ["Ca", "2b", 0.5, 0.3647, 0.3582], ["Zn", "2a", 0, 0.3592, 0.6488], ["Zn", "2b", 0.5, 0.1681, 0.7001]], "relaxed_in": "r²SCAN", "before_relaxation": {"source": "a calculated one from the Materials Project", "space_group": "Pmc2_1", "cell": {"a": 4.461, "b": 6.146, "c": 8.493}, "sites": [["Sr", "2a", 0, 0.1366, 0], ["Ca", "2b", 0.5, 0.3668, 0.3578], ["Zn", "2a", 0, 0.3571, 0.649], ["Zn", "2b", 0.5, 0.1712, 0.6984]]}}, "notes_on_the_results": {"notes": ["Learned potentials relaxed some other structures of this formula and put them higher, and DFT didn't calculate them, so one may still be lower. The nearest is in space group Fm-3m, and is estimated to lie about 30 meV per atom higher.", "No lower state came from starting with parallel spins. The relaxation ended with a net 0.23 μB in its cell of 8 atoms, which counts as only a trace, so the final run had no spin."]}, "run_times": {"relaxation_and_ground_state": ["The learned potential PET-MAD, first guess at the structure, which DFT may not use (8 atoms): 18 s on 4 vCPUs (AMD EPYC).", "r²SCAN single point, 5 runs (8 atoms): from 8 s (144 k-points, light settings) to 44 s (144 k-points, spin-polarised, light settings) on 4 vCPUs, summing to 2.2 min.", "r²SCAN relaxation, 2 runs (8 atoms, 6 steps): 47 s (384 k-points) and 74 s (180 k-points, spin-polarised) on 4 vCPUs.", "r²SCAN single point with band energies (8 atoms, 210 k-points, bands at 192 k-points): 27 s on 4 vCPUs (Intel Xeon 6975P-C).", "Together these used 20 vCPU-minutes."]}}